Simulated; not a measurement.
{"formula": "Y5BiTe5", "space_group": "C2/m", "property": "orbital make-up of the electronic states", "method": {"name": "r²SCAN+rVV10, with Löwdin's projections of the states", "program": "our DFT code", "known_error": "In our tests on 61 crystals, our DFT code and VASP agreed within 0.05 eV on a centre and 1 point on a share nine times in ten, but another choice of orbitals often changes a share by 10 to 60% of itself, and typically moves a centre by 0.1 eV, or by 0.3 for an early metal's d and 0.7 for a metal's p."}, "notes": ["Our DFT code projects the states on free atoms' orbitals, made orthogonal by Löwdin's method, and our own script averages over energy, so counts and shares are approximate.", "A shell's centre is the mean energy of the middle 80% of its filled states, over all its element's atoms, and its marks are the means around their 10% and 90% points. Its count includes its share of the bonds, so a formally empty shell has one too.", "Energies are from the Fermi level, and states are counted down to −17 eV. A shell may have gaps between its marks, so its centre is a mean and needn't be a level. Weight in a distant band can pull a mark far out, and the centre too.", "Densities of states are of both spins, and are converged to about 5%, except beside narrow peaks and in dips. Those at the Fermi level are averaged over about 0.1 eV, so beside a steep edge they take in its tail.", "The rest of the states lies in shells that aren't named, such as most elements' outer s, or in no orbital, as between the atoms. Most metals' empty p shells aren't projected on, so their neighbours' counts and shares take in part of that weight.", "The d shell of Y is wide enough to take in part of the neighbours' states, so its weight in the filled states and at the Fermi level can be too high.", "These states are calculated without spin–orbit coupling, which would split Bi 6p and Te 5p."], "structure": {"cell": {"a": 13.718, "b": 6.167, "c": 8.665, "beta": 108.27}, "sites": [["Y", "2a", 0, 0, 0], ["Y", "4i", 0.3347, 0, 0.1717], ["Y", "4i", 0.3351, 0, 0.6639], ["Bi", "2b", 0, 0.5, 0], ["Te", "2d", 0, 0.5, 0.5], ["Te", "4i", 0.1629, 0, 0.3372], ["Te", "4i", 0.1663, 0, 0.83]], "relaxed_in": "r²SCAN+rVV10", "starting_structure": "a calculated one from the Alexandria database"}, "values": {"filled_shells": {"Y 4d": {"electrons_per_atom": 2.1, "centre_eV": null, "lower_mark_eV": null, "upper_mark_eV": -0.5}, "Bi 6s": {"electrons_per_atom": 1.6, "centre_eV": -11.61, "lower_mark_eV": -11.8, "upper_mark_eV": -11.3}, "Bi 6p": {"electrons_per_atom": 3.9, "centre_eV": -3.02, "lower_mark_eV": -4.8, "upper_mark_eV": -2.1}, "Te 5s": {"electrons_per_atom": 1.7, "centre_eV": -12.25, "lower_mark_eV": -12.7, "upper_mark_eV": -11.6}, "Te 5p": {"electrons_per_atom": 4.6, "centre_eV": -3.87, "lower_mark_eV": -5.1, "upper_mark_eV": -2.4}}, "states_at_the_fermi_level_per_eV_per_atom": 0.33, "mean_states_per_eV_per_atom_in_ranges_from_the_fermi_level": {"−1.5 to 0 eV": 0.12, "−0.3 to 0 eV": 0.28, "0 to 0.3 eV": 0.38, "0 to 1.5 eV": 0.68}, "shares_at_the_fermi_level_percent": {"Y 4d": 84, "Te 5p": 8, "Bi 6p": 2, "the rest": 5}, "states_at_the_fermi_level_per_eV_per_atom_of_its_element": {"Y 4d": 0.61, "Bi 6s": 0.003, "Bi 6p": 0.084, "Te 5s": 0.002, "Te 5p": 0.06}}, "ground_state": {"method": "r²SCAN+rVV10", "program": "our DFT code", "energy_above_hull_meV_per_atom": 8, "magnetic_order": "none"}, "notes_on_the_results": {"notes": ["Part of Y 4d lies far down, among the s bands, which pull its lower mark down to −9.3 eV, and can pull its centre too, which comes out at −3.56 eV, so neither is given as a value.", "Within 1.5 eV of the Fermi level the density of states, per eV and atom and averaged over about 0.1 eV, is highest (1.16) at the upper end of that range. Unaveraged, it is under 0.002, as in a gap or a very light band, from about −1.43 to −1.08 eV."]}, "run_times": {"this_property": ["Our DFT code, r²SCAN+rVV10 single point with density of states (11 atoms, 245 k-points, 1,152-point k-mesh for the density of states): 67 s on 16 vCPUs (AMD EPYC)."]}}